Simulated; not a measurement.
{"formula": "Sc2(HPO3)3", "space_group": "P6_3/m", "property": "refractive index and optical absorption", "method": {"name": "r²SCAN by independent particles, moved to HSE06's gap, without excitons, local fields, phonons or spin–orbit coupling", "program": "dft", "known_error": "In our tests on 54 crystals with direct gaps over 1.2 eV, it missed the refractive index measured below the gap by 3% on average, while Abbe numbers were about a quarter too high, and absorption near the edge was often only half the measured."}, "notes": ["The onsets share the error of HSE06's gap. In our tests on 19 crystals other than halides to which it gave over 6 eV, HSE06 missed the measured gap, mostly an edge of absorption, by 0.65 eV on average, and was usually too narrow.", "The remaining notes are on the crystal's structure and ground state.", "The gap in r²SCAN is typically 20 to 30% too narrow, by our tests."], "structure": {"cell": {"a": 8.375, "c": 7.716}, "sites": [["Sc", "4f", "1/3", "2/3", 0.0459], ["H", "6h", 0.0076, 0.1766, 0.25], ["P", "6h", 0.355, 0.0421, 0.25], ["O", "6h", 0.139, 0.4997, 0.25], ["O", "12i", 0.1511, 0.7118, 0.5853]], "relaxed_in": "r²SCAN", "starting_structure": "a measured one from the Crystallography Open Database"}, "values": {"refractive_index_at_long_wavelengths": 1.59, "electronic_permittivity": 2.53, "refractive_index_at_589_nm": 1.61, "refractive_index_at_589_nm_by_polarisation": {"across c": 1.6, "along c": 1.63}, "birefringence_at_long_wavelengths": 0.028, "birefringence_at_589_nm": 0.028, "abbe_number": 56, "onset_of_direct_absorption_at_1_per_μm_eV": 6.82, "onset_above_band_gap_eV": 0.05, "onset_of_direct_absorption_at_10_per_μm_eV": 7.33, "direct_absorption_at_589_nm_per_μm": 0, "efficiency_of_an_ideal_solar_cell_0.5_μm_thick_by_direct_absorption_percent": 0.0}, "ground_state": {"method": "r²SCAN", "program": "dft", "energy_above_hull_meV_per_atom": 8, "magnetic_order": "none"}, "notes_on_the_results": {"notes": ["Every transition is moved up by 1.45 eV, which makes the least direct gap 6.80 eV, as in HSE06. The band gap in HSE06 is 6.77 eV, and without phonons nothing is absorbed between the two.", "The transition across r²SCAN's least direct gap, at Γ, is weak: its Kane energy 2|p|²/m is 0.21 eV, as a mean over polarisations (0.00 across c and 0.63 along c). The first transition at that point whose mean Kane energy is 1 eV or more lies 0.83 eV higher.", "Some polarisation reaches 1 per μm at 6.80 eV, and at 7.08 eV all of them do, a spread of 0.28 eV. By axis, it is first reached at 7.08 eV across c and 6.80 eV along c.", "Up to 14 eV, the mean ε₂, smoothed, has 5 peaks, of which the lowest in energy and the most prominent are 2.6 at 8.2 eV, 2.8 at 9.8 eV, 2.6 at 11.5 eV and 2.5 at 13.5 eV."]}, "run_times": {"this_property": ["HSE06 single point with band energies (34 atoms, 3×3×3 k-mesh, bands at 4 k-points): 38 s on 16 vCPUs (AMD EPYC).", "r²SCAN single point with independent-particle optics (34 atoms, 4×4×4 k-mesh, 121 empty bands): 11 min on 4 vCPUs (AMD EPYC).", "r²SCAN single point with independent-particle optics (34 atoms, 4×4×4 k-mesh, 1 k-point for the optics, 84 empty bands): 13 s on 16 vCPUs (AMD EPYC).", "Together these used 59 vCPU-minutes."]}}